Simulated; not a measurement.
{"formula": "La2Mg3Ni2In", "space_group": "Cm", "property": "plasma frequency and Fermi velocity", "method": {"name": "r²SCAN", "program": "The DFT code and BoltzTraP2 26.3.1", "known_error": "In our tests on 28 metals, its plasma frequencies missed the measured ones by 13% in the median and were mostly too high, most of all in the magnets Fe and FeSn, at 1.7 and 2.6 times the measured."}, "notes": ["BoltzTraP2 interpolated the bands from 914 irreducible k-points. The sums over the Fermi surface are at 300 K, without spin–orbit coupling. The plasma frequency is Drude's, unscreened. All electrons are taken to have one mean free path λ, which isn't calculated. Correlations that make electrons heavier are left out."], "values": {"plasma_frequency_eV": 2.58, "rms_fermi_velocity_1e5_m_per_s": 3.65, "resistivity_times_mean_free_path_1e-16_ohm_m2": 28.4, "lowest_plasma_frequency_eV": 1.79, "highest_plasma_frequency_eV": 3.31, "resistivity_times_mean_free_path_along_best_axis_1e-16_ohm_m2": 18.3, "resistivity_times_mean_free_path_along_worst_axis_1e-16_ohm_m2": 54.0}, "structure": {"cell": {"a": 9.91, "b": 4.484, "c": 7.981, "beta": 90.03}, "sites": [["La", "2a", 0, 0, 0], ["La", "2a", 0.0997, 0, 0.4988], ["Mg", "2a", 0.3891, 0, 0.6936], ["Mg", "2a", 0.3904, 0, 0.3008], ["Mg", "2a", 0.7092, 0, 0.193], ["Ni", "2a", 0.2604, 0, 0.9948], ["Ni", "2a", 0.836, 0, 0.5002], ["In", "2a", 0.7036, 0, 0.7999]], "relaxed_in": "r²SCAN", "starting_structure": "a calculated one from the Open Quantum Materials Database"}, "ground_state": {"method": "r²SCAN", "program": "dft", "energy_above_hull_meV_per_atom": 10, "magnetic_order": "none"}, "notes_on_the_results": {"notes": ["The plasma frequency is 3.31 eV along b, 2.40 at 4° from c and 1.79 at 4° from the normal to the bc plane, with a root mean square of 2.58. On their own k-mesh, these sums have 0.42 states per eV and atom at the Fermi level.", "The resistivity times λ is 18.3 × 10⁻¹⁶ Ω m² along b, 30.9 at 2° from c and 54.0 at 2° from the normal to the bc plane, with a harmonic mean of 28.4."]}, "run_times": {"this_property": ["r²SCAN single point with band energies, 5 runs (8 atoms, 240 k-points): from 20 s (bands at 124 k-points) to 46 s (bands at 914 k-points) on 16 vCPUs (AMD EPYC), summing to 2.5 min.", "BoltzTraP2, band interpolation and Boltzmann transport, 3 runs (8 atoms, 6 bands): from 3 s (124 irreducible k-points) to 5 s (914 irreducible k-points) on 4 vCPUs (Intel Xeon), summing to 12 s.", "Together these used 41 vCPU-minutes."]}}